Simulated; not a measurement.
{"formula": "Rb2GeTe3", "space_group": "C2/m", "property": "electric field gradients and quadrupole couplings", "method": {"name": "r²SCAN+rVV10", "program": "dft", "known_error": "In our tests on 74 crystals, 83 quadrupole couplings of various elements lay typically 10% from the measured ones, and within 25% four times in five, though small ones can be far off."}, "notes": ["The gradients are for atoms at rest. Vzz is the tensor's principal value of largest size. A coupling is the size of eQVzz/h, for the isotope's tabulated quadrupole moment Q (Stone, IAEA, INDC(NDS)-0833, 2021). A site's number counts its element's sites in the structure's order.", "Spin–orbit coupling is left out, which can move the gradients at and beside Te. In our tests it moved some heavy elements' by next to nothing, and Bi's in Bi₂Se₃ by over half.", "The remaining notes are on the crystal's structure and ground state.", "Without spin–orbit coupling, a narrow gap in r²SCAN+rVV10 of a compound of Sb, Te, Hg or Tl can be too wide as well as too narrow.", "With spin–orbit coupling a gap in r²SCAN+rVV10 is usually too narrow, so it needn't be nearer the real one than the gap without."], "values": {"sites": {"Rb1": {"Vzz_1e21_V_per_m2": 2.11, "asymmetry": 0.27, "Vzz_axis": "at 53° to its shortest bond (to Te)", "isotope": "87Rb", "quadrupole_coupling_size_MHz": 6.82, "highest_NQR_line_MHz": 3.45}, "Rb2": {"Vzz_1e21_V_per_m2": 3.42, "asymmetry": 0.37, "Vzz_axis": "at 67° to its shortest bond (to Te)", "isotope": "87Rb", "quadrupole_coupling_size_MHz": 11.0, "highest_NQR_line_MHz": 5.64}, "Ge": {"Vzz_1e21_V_per_m2": -6.49, "asymmetry": 0.7, "isotope": "73Ge", "quadrupole_coupling_size_MHz": 30.8, "highest_NQR_line_MHz": 4.91}, "Te1": {"Vzz_1e21_V_per_m2": -55.1, "asymmetry": 0.44}, "Te2": {"Vzz_1e21_V_per_m2": 63.4, "asymmetry": 0.11}, "Te3": {"Vzz_1e21_V_per_m2": 66.2, "asymmetry": 0.04}}}, "structure": {"cell": {"a": 14.567, "b": 7.576, "c": 10.563, "beta": 122.74}, "sites": [["Rb", "4i", 0.094, 0, 0.3764], ["Rb", "4i", 0.3084, 0, 0.1729], ["Ge", "4i", 0.3794, 0, 0.8103], ["Te", "4g", 0, 0.2437, 0], ["Te", "4i", 0.1922, 0, 0.7719], ["Te", "4i", 0.3937, 0, 0.5816]], "relaxed_in": "r²SCAN+rVV10", "starting_structure": "a calculated one, made by putting other elements into a structure from the Materials Project or the Crystallography Open Database and relaxing it with the learned potential PET-OMat"}, "ground_state": {"method": "r²SCAN+rVV10", "program": "dft", "energy_above_hull_meV_per_atom": 23, "magnetic_order": "none"}, "run_times": {"this_property": ["r²SCAN+rVV10 single point with electric field gradients (12 atoms, 100 k-points): 13 s on 16 vCPUs (Intel Xeon)."]}}